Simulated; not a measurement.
{"molecule": "MoCp2Br2", "what": "How dibromobis(cyclopentadienyl)molybdenum ionises, takes up an electron and breaks into ions, in the gas", "formula": "C10H10Br2Mo", "ligands": {"Cp": "cyclopentadienyl"}, "about": "Each species is calculated as one molecule in vacuum, in its lowest form found. Molecules are chosen to fill series, and some have never been made.", "series": ["The ions of MoCp2X2, in the gas", "The ions of MoCpₙBr2, in the gas", "The ions of MoCp2Brₙ, in the gas", "Ions by the loss of Cp from MoCp2X2, in the gas", "Ions by the loss of Cp from MoCp2Brₙ, in the gas", "Ions by the loss of X from MoCp2X2, in the gas", "Ions by the loss of Br from MoCpₙBr2, in the gas"], "method": {"program": "PySCF 2.15.1, with density fitting. Our own code converges most of its orbitals, by direct minimisation, moves the atoms, and does some of its sums in a faster order.", "structures": "Relaxed in ωB97X-D3(BJ) and def2-TZVP (def2-SVP on C and H past 12 atoms), with core potentials beyond Kr, and with diffuse s and p functions for an anion. Differences of its forces gave the harmonic vibrations. Hirshfeld's charges and spins rest on spherical, spin-restricted Hartree–Fock atoms in their ground configurations, with fractional fillings.", "search": "A neutral's shapes, conformers and spins were searched with the learned potential OrbMol-v2, and then with DFT. Each ion was relaxed in its likely spins, first in def2-SVP, from the neutral's structure, from forms that the potential proposed and, with up to 8 atoms, from stretched and bent ones. It's the lowest form that any start reached, even if its bonds changed. Other isomers weren't searched for, and may lie lower.", "energies": "Differences of single points on those structures, with all electrons and scalar relativity (X2C), in x2c-TZVPPall with diffuse s, p and d functions (on H, x2c-TZVPall with a diffuse s). Each electronic state is the lowest found in ωB97X-D3(BJ), and the other methods start from it. Open shells are unrestricted, and so is a singlet where that was found to lower it. The main method is ωB97M-V, whose VV10 term is added after convergence, and B2GP-PLYP is a double hybrid. Each species has the spin that is lowest in ωB97M-V, unless all three other functionals put another lower. PBE0, and r²SCAN more so, tend to spread a hole or an extra electron too widely, which makes such ions too stable. An anion counts only if it holds its electron, in ωB97M-V and at its own structure, since the energy of one that doesn't depends on the basis.", "shared_terms": "Every method's value includes the same spin–orbit shift, from two-component X2C with Boettger's screening, in a split-valence basis, with 30% exact and 70% non-collinear Slater exchange, whose spin part is scaled where a transition metal's spin would otherwise change. In tests that scaling itself lowered a state by up to 0.14 eV (2% of an ionisation energy), and which states had it isn't recorded. The shift can also miss much of a degenerate level's lowering, which matters most in small radicals of heavy metals. Adiabatic values and thresholds are for 0 K, with the same unscaled zero-point energies. Vertical ones have none. An affinity is positive where the anion lies below the neutral.", "neutrals_whose_search_was_refined_in_PBE0-D3(BJ)_in_dft": ["Cp"]}, "checks_against_measurements": ["On 24 measured vertical ionisation energies of transition metals' compounds (d⁰ and d¹⁰ halides and oxides, metallocenes and two carbonyls), ωB97M-V is off by a mean of 0.22 eV (2.3%), which passes the limit of 5% that was set beforehand, as do its trends. It had no case like this one, so this counts as unchecked.", "On 23 measured adiabatic ionisation energies of transition metals' compounds (small oxides, carbonyls, Cp compounds and three monofluorides), ωB97M-V is off by a mean of 0.22 eV (2.9%), which passes the limit of 5% that was set beforehand, as do its trends. It had no case like this one, so this counts as unchecked.", "On 36 measured adiabatic electron affinities of transition metals' compounds (mostly oxides and carbonyls, with only two halides), ωB97M-V is off by a mean of 0.20 eV (9.8%), which passes the limit of 12% that was set beforehand, as do its trends. It had no case like this one, so this counts as unchecked.", "On 14 measured vertical detachment energies (two thirds of them of metal halides' closed-shell anions), ωB97M-V is off by a mean of 0.13 eV (2.7%), but that is too few to judge. It gave no value for 1 more. Its mean signed error is -2.0%, and its largest is 0.22 eV. Its differences between related molecules are 17% off, and 5 of the 5 that are clearly not zero have the right sign. The other methods' mean errors are PBE0-D3(BJ) 11.1% on 14, r²SCAN-D4 15.0% on 14, B2GP-PLYP-D3(BJ) 5.4% on 14, CCSD(T) 1.2% on 14.", "On 16 measured thresholds of dissociative ionisation (of halomethanes, three hydrides and three carbonyls), ωB97M-V is off by a mean of 0.25 eV (2.1%), which passes the limit of 3% that was set beforehand, as do its trends. It had no case like this one, so this counts as unchecked.", "Vertical affinities and the other thresholds have no check of their own."], "check_of_the_search": "120 of these molecules, of up to 25 atoms, were drawn at random and calculated again from other starts, with twice the search. Of 63 main-group ones, 59 kept their ionisation energies and adiabatic affinity within 0.05 eV (about 0.5% of an ionisation energy), and in 1 a value changed by over 0.2 eV or only one search found the ion. Of 57 with a transition metal, 54 kept their ionisation energies and adiabatic affinity within 0.05 eV (about 0.5% of an ionisation energy), and in none a value changed by over 0.2 eV or only one search found the ion.", "check_in_a_second_code": "Psi4 1.11 repeated ωB97M-V's single points for 56 small molecules drawn at random, from its own first guess and with no search for the electronic state. Of 99 adiabatic ionisation energies and affinities, 88 agree within 0.02 eV (about 0.2% of an ionisation energy, or 1% of an affinity), and 9 differ by over 0.1 eV. In 8 of those Psi4's total energies are the higher, as they would be if it stopped in a higher state. The median difference is 0.3 meV. ", "doubts": ["Some of these results are doubtful; see the notes after them."], "ionisation": {"vertical_ionisation_energy": {"eV": {"ωB97M-V": 6.9, "PBE0-D3(BJ)": 6.69, "r²SCAN-D4": 6.59, "B2GP-PLYP-D3(BJ)": 6.69}, "agreement": "They agree on its sign, and span 0.31 eV (4% of ωB97M-V's).", "of_which_eV": {"spin–orbit": -0.01}}, "adiabatic_ionisation_energy": {"eV": {"ωB97M-V": 6.72, "PBE0-D3(BJ)": 6.52, "r²SCAN-D4": 6.43, "B2GP-PLYP-D3(BJ)": 6.5}, "agreement": "They agree on its sign, and span 0.29 eV (4% of ωB97M-V's).", "of_which_eV": {"zero-point": 0.02, "spin–orbit": -0.01}}, "the_ion's_relaxation_from_the_neutral's_structure_in_ωB97M-V_eV": -0.21, "the_orbital_that_is_emptied_in_ωB97M-V": {"percent_on": {"Mo 4d": 68, "Br 4p": 17, "C 2p": 12}, "rms_radius_Å": 1.8, "without_that_electron_it_is_a": "doublet"}}, "attachment": {"vertical_electron_affinity": {"eV": {"ωB97M-V": 0.37, "PBE0-D3(BJ)": 0.42, "r²SCAN-D4": 0.44, "B2GP-PLYP-D3(BJ)": 0.11}, "agreement": "They agree on its sign, and span 0.33 eV (89% of ωB97M-V's).", "of_which_eV": {"spin–orbit": 0.0}}, "adiabatic_electron_affinity": {"the_ion_is": "loosely held pieces", "eV": {"ωB97M-V": 1.87, "PBE0-D3(BJ)": 1.77, "r²SCAN-D4": 1.78, "B2GP-PLYP-D3(BJ)": 1.52}, "agreement": "They agree on its sign, and span 0.35 eV (19% of ωB97M-V's).", "of_which_eV": {"zero-point": 0.08, "spin–orbit": 0.0}}, "anion's_vertical_detachment_energy": {"the_ion_is": "loosely held pieces", "eV": {"ωB97M-V": 3.38, "PBE0-D3(BJ)": 3.22, "r²SCAN-D4": 3.09, "B2GP-PLYP-D3(BJ)": 3.34}, "agreement": "They agree on its sign, and span 0.29 eV (9% of ωB97M-V's).", "of_which_eV": {"spin–orbit": -0.04}}, "the_ion's_relaxation_from_the_neutral's_structure_in_ωB97M-V_eV": -1.43, "the_extra_electron's_orbital_in_the_relaxed_anion_in_ωB97M-V": {"percent_on": {"Mo 4d": 80, "C 2p": 14}, "rms_radius_Å": 1.5, "without_that_electron_it_is_a": "triplet"}, "notes": ["MoCp2Br2⁻ has 1 stretched or broken Mo–Br bond (4.76 Å). Without the long bond, its pieces are C10H10BrMo (Hirshfeld charge -0.26) and Br (Hirshfeld charge -0.73).", "A spectrum is unlikely to show the adiabatic value, since that form is so unlike the neutral, and a barrier may lie between them.", "In the search's def2-SVP, the lowest form with the neutral's bonds is a doublet 0.4 eV higher, which may not be a minimum."]}, "breaking": {"a_threshold_is": "The least energy that an electron has to bring, for two parts at rest in their lowest forms. An ion can appear later than that, since no barrier or rate of breaking is calculated, and attachment happens only at the molecule's resonances, which aren't calculated either. A negative threshold means that the step gives out energy. To break a bond into neutrals or an ion pair, an electron usually has to excite the molecule first, which can take several eV more than the energy given. Only the breaks that are listed were calculated, and another, such as one within a ligand or the loss of H2 or HX, may need less.", "breaks": [{"parts": [{"species": "MoCpBr2", "name": "dibromo(cyclopentadienyl)molybdenum", "spins": {"MoCpBr2": "quartet", "MoCpBr2⁺": "triplet", "MoCpBr2⁻": "triplet"}, "in_ωB97M-V_eV": {"adiabatic ionisation energy": 7.34, "adiabatic electron affinity": 1.91}}, {"species": "Cp", "name": "cyclopentadienyl radical", "spins": {"Cp": "doublet", "Cp⁺": "triplet", "Cp⁻": "singlet"}, "in_ωB97M-V_eV": {"adiabatic ionisation energy": 8.32, "adiabatic electron affinity": 1.78}}], "thresholds": [{"bond dissociation energy at 0 K": "MoCp2Br2 → MoCpBr2 + Cp", "eV": {"ωB97M-V": 2.68, "PBE0-D3(BJ)": 2.55, "r²SCAN-D4": 2.39, "B2GP-PLYP-D3(BJ)": 3.25}, "agreement": "They agree on its sign, and span 0.86 eV (32% of ωB97M-V's).", "of_which_eV": {"zero-point": -0.26, "spin–orbit": 0.0}}, {"dissociative ionisation": "e⁻ + MoCp2Br2 → MoCpBr2⁺ + Cp + 2 e⁻", "eV": {"ωB97M-V": 10.01, "PBE0-D3(BJ)": 9.73, "r²SCAN-D4": 9.45, "B2GP-PLYP-D3(BJ)": 10.28}, "agreement": "They agree on its sign, and span 0.83 eV (8% of ωB97M-V's).", "of_which_eV": {"zero-point": -0.24, "spin–orbit": -0.01}, "dissociation_energy_of_MoCp2Br2⁺_into_these_in_ωB97M-V_eV": 3.3}, {"dissociative ionisation": "e⁻ + MoCp2Br2 → MoCpBr2 + Cp⁺ + 2 e⁻", "eV": {"ωB97M-V": 10.99, "PBE0-D3(BJ)": 10.8, "r²SCAN-D4": 10.59, "B2GP-PLYP-D3(BJ)": 11.44}, "agreement": "They agree on its sign, and span 0.85 eV (8% of ωB97M-V's).", "of_which_eV": {"zero-point": -0.18, "spin–orbit": 0.0}, "dissociation_energy_of_MoCp2Br2⁺_into_these_in_ωB97M-V_eV": 4.28}, {"dissociative attachment": "e⁻ + MoCp2Br2 → MoCpBr2⁻ + Cp", "eV": {"ωB97M-V": 0.77, "PBE0-D3(BJ)": 0.82, "r²SCAN-D4": 0.67, "B2GP-PLYP-D3(BJ)": 1.39}, "agreement": "They agree on its sign, and span 0.72 eV (94% of ωB97M-V's).", "of_which_eV": {"zero-point": -0.32, "spin–orbit": 0.0}, "dissociation_energy_of_MoCp2Br2⁻_into_these_in_ωB97M-V_eV": 2.64}, {"dissociative attachment": "e⁻ + MoCp2Br2 → MoCpBr2 + Cp⁻", "eV": {"ωB97M-V": 0.89, "PBE0-D3(BJ)": 0.82, "r²SCAN-D4": 0.7, "B2GP-PLYP-D3(BJ)": 1.42}, "agreement": "They agree on its sign, and span 0.72 eV (81% of ωB97M-V's).", "of_which_eV": {"zero-point": -0.26, "spin–orbit": 0.0}, "dissociation_energy_of_MoCp2Br2⁻_into_these_in_ωB97M-V_eV": 2.77}, {"ion pair": "e⁻ + MoCp2Br2 → MoCpBr2⁺ + Cp⁻ + e⁻", "eV": {"ωB97M-V": 8.23, "PBE0-D3(BJ)": 7.99, "r²SCAN-D4": 7.76, "B2GP-PLYP-D3(BJ)": 8.44}, "agreement": "They agree on its sign, and span 0.68 eV (8% of ωB97M-V's).", "of_which_eV": {"zero-point": -0.24, "spin–orbit": -0.01}}]}, {"parts": [{"species": "MoCp2Br", "name": "bromobis(cyclopentadienyl)molybdenum", "spins": {"MoCp2Br": "doublet", "MoCp2Br⁺": "singlet", "MoCp2Br⁻": "singlet"}, "in_ωB97M-V_eV": {"adiabatic ionisation energy": 6.32, "adiabatic electron affinity": 1.12}}, {"species": "Br", "name": "bromine atom", "spins": {"Br": "doublet", "Br⁺": "triplet", "Br⁻": "singlet"}, "in_ωB97M-V_eV": {"adiabatic ionisation energy": 11.71, "adiabatic electron affinity": 3.23}}], "thresholds": [{"bond dissociation energy at 0 K": "MoCp2Br2 → MoCp2Br + Br", "eV": {"ωB97M-V": 2.27, "PBE0-D3(BJ)": 2.38, "r²SCAN-D4": 2.43, "B2GP-PLYP-D3(BJ)": 2.62}, "agreement": "They agree on its sign, and span 0.35 eV (15% of ωB97M-V's).", "of_which_eV": {"zero-point": -0.08, "spin–orbit": -0.15}}, {"dissociative ionisation": "e⁻ + MoCp2Br2 → MoCp2Br⁺ + Br + 2 e⁻", "eV": {"ωB97M-V": 8.59, "PBE0-D3(BJ)": 8.65, "r²SCAN-D4": 8.66, "B2GP-PLYP-D3(BJ)": 8.7}, "agreement": "They agree on its sign, and span 0.11 eV (1% of ωB97M-V's).", "of_which_eV": {"zero-point": -0.04, "spin–orbit": -0.16}, "dissociation_energy_of_MoCp2Br2⁺_into_these_in_ωB97M-V_eV": 1.87}, {"dissociative ionisation": "e⁻ + MoCp2Br2 → MoCp2Br + Br⁺ + 2 e⁻", "eV": {"ωB97M-V": 13.98, "PBE0-D3(BJ)": 14.13, "r²SCAN-D4": 14.24, "B2GP-PLYP-D3(BJ)": 14.29}, "agreement": "They agree on its sign, and span 0.31 eV (2% of ωB97M-V's).", "of_which_eV": {"zero-point": -0.08, "spin–orbit": -0.2}, "dissociation_energy_of_MoCp2Br2⁺_into_these_in_ωB97M-V_eV": 7.27}, {"dissociative attachment": "e⁻ + MoCp2Br2 → MoCp2Br⁻ + Br", "eV": {"ωB97M-V": 1.16, "PBE0-D3(BJ)": 1.27, "r²SCAN-D4": 1.31, "B2GP-PLYP-D3(BJ)": 1.35}, "agreement": "They agree on its sign, and span 0.19 eV (16% of ωB97M-V's).", "of_which_eV": {"zero-point": -0.15, "spin–orbit": -0.15}, "dissociation_energy_of_MoCp2Br2⁻_into_these_in_ωB97M-V_eV": 3.03}, {"dissociative attachment": "e⁻ + MoCp2Br2 → MoCp2Br + Br⁻", "eV": {"ωB97M-V": -0.96, "PBE0-D3(BJ)": -0.88, "r²SCAN-D4": -0.9, "B2GP-PLYP-D3(BJ)": -0.61}, "agreement": "They agree on its sign, and span 0.35 eV (36% of ωB97M-V's).", "of_which_eV": {"zero-point": -0.08, "spin–orbit": 0.0}, "dissociation_energy_of_MoCp2Br2⁻_into_these_in_ωB97M-V_eV": 0.91}, {"ion pair": "e⁻ + MoCp2Br2 → MoCp2Br⁺ + Br⁻ + e⁻", "eV": {"ωB97M-V": 5.36, "PBE0-D3(BJ)": 5.38, "r²SCAN-D4": 5.33, "B2GP-PLYP-D3(BJ)": 5.47}, "agreement": "They agree on its sign, and span 0.14 eV (3% of ωB97M-V's).", "of_which_eV": {"zero-point": -0.04, "spin–orbit": -0.01}}]}], "notes": ["In ωB97M-V the lowest dissociative ionisation here is e⁻ + MoCp2Br2 → MoCp2Br⁺ + Br + 2 e⁻, at 8.59 eV. It's the lowest in the other methods too.", "In ωB97M-V the lowest dissociative attachment here is e⁻ + MoCp2Br2 → MoCp2Br + Br⁻, at -0.96 eV. It's the lowest in the other methods too."]}, "structures": [{"species": "MoCp2Br2", "spin": "singlet", "spins_relaxed": ["singlet", "triplet"], "starts_relaxed": {"by the learned potential": 66, "by DFT": 4}, "in_ωB97X-D3(BJ)": {"parts": [{"part": "Mo", "count": 1, "Hirshfeld_charge_e": 0.46}, {"part": "Cp", "count": 1, "distances_Å": {"Mo–C": [2.242, 2.282, 2.32, 2.34, 2.354]}, "Hirshfeld_charge_e": 0.1}, {"part": "Cp", "count": 1, "distances_Å": {"Mo–C": [2.215, 2.256, 2.261, 2.359, 2.365]}, "Hirshfeld_charge_e": 0.07}, {"part": "Br", "count": 2, "distances_Å": {"Mo–Br": 2.584}, "Hirshfeld_charge_e": -0.31}], "angles_degrees": {"Br–Mo–Br": [82], "Br–Mo–Cp": [106, 107], "Cp–Mo–Cp": [137]}, "zero_point_energy_eV": 4.771, "atoms_Å": "Mo 0.000 0.000 0.000; C 2.115 0.712 -0.750; C 2.293 0.029 0.462; C 1.802 -1.302 0.289; C 1.387 -1.458 -1.077; C 1.561 -0.208 -1.703; H 2.337 1.764 -0.927; H 2.653 0.457 1.394; H 1.751 -2.065 1.062; H 0.977 -2.360 -1.524; H 1.311 0.018 -2.737; C -1.556 0.466 -1.572; C -2.298 0.432 -0.358; C -1.806 1.430 0.506; C -0.745 2.124 -0.145; C -0.625 1.551 -1.453; H -1.722 -0.170 -2.439; H -3.064 -0.296 -0.105; H -2.136 1.593 1.528; H -0.193 2.970 0.259; H 0.036 1.911 -2.237; Br -1.181 -2.233 0.544; Br 0.049 0.205 2.573"}}, {"species": "MoCp2Br2⁺", "spin": "doublet", "⟨S²⟩_in_ωB97M-V": 0.76, "starts_relaxed": {"by the learned potential": 27, "by DFT": 2}, "in_ωB97X-D3(BJ)": {"parts": [{"part": "Mo", "count": 1, "Hirshfeld_charge_e": 0.57, "Hirshfeld_spin": 0.76}, {"part": "Cp", "count": 2, "distances_Å": {"Mo–C": [2.314, 2.315, 2.32, 2.32, 2.365]}, "Hirshfeld_charge_e": 0.36, "Hirshfeld_spin": 0.01}, {"part": "Br", "count": 2, "distances_Å": {"Mo–Br": 2.498}, "Hirshfeld_charge_e": -0.15, "Hirshfeld_spin": 0.1}], "angles_degrees": {"Br–Mo–Br": [88], "Br–Mo–Cp": [106], "Cp–Mo–Cp": [135]}, "zero_point_energy_eV": 4.79, "atoms_Å": "Mo 0.000 0.000 0.000; C -0.227 0.682 -2.205; C -1.422 -0.019 -1.827; C -1.075 -1.358 -1.544; C 0.335 -1.489 -1.738; C 0.839 -0.244 -2.197; H -0.157 1.727 -2.507; H -2.424 0.405 -1.787; H -1.748 -2.143 -1.204; H 0.923 -2.390 -1.567; H 1.877 -0.024 -2.438; C -1.855 1.077 0.882; C -1.001 2.068 0.291; C 0.217 2.081 1.004; C 0.125 1.093 2.034; C -1.172 0.519 1.985; H -2.873 0.834 0.578; H -1.258 2.713 -0.548; H 1.086 2.702 0.791; H 0.913 0.828 2.737; H -1.552 -0.259 2.643; Br -0.017 -2.157 1.259; Br 2.477 0.077 0.302"}}, {"species": "MoCp2Br2⁻", "spin": "doublet", "⟨S²⟩_in_ωB97M-V": 0.76, "spins_relaxed": ["doublet", "quartet"], "electronic_energies_of_other_low_spins_over_this_one_eV": {"quartet": {"ωB97M-V": 0.56, "PBE0-D3(BJ)": 0.44, "r²SCAN-D4": 0.33, "B2GP-PLYP-D3(BJ)": 0.69}}, "starts_relaxed": {"by the learned potential": 56, "by DFT": 5}, "in_ωB97X-D3(BJ)": {"parts": [{"part": "Mo", "count": 1, "Hirshfeld_charge_e": 0.47, "Hirshfeld_spin": 0.76}, {"part": "Cp", "count": 2, "distances_Å": {"Mo–C": [2.256, 2.277, 2.286, 2.302, 2.322]}, "Hirshfeld_charge_e": -0.2, "Hirshfeld_spin": 0.08}, {"part": "Br", "count": 1, "distances_Å": {"Mo–Br": 4.757}, "Hirshfeld_charge_e": -0.73, "Hirshfeld_spin": 0.0}, {"part": "Br", "count": 1, "distances_Å": {"Mo–Br": 2.585}, "Hirshfeld_charge_e": -0.33, "Hirshfeld_spin": 0.08}], "angles_degrees": {"Br–Mo–Br": [157], "Br–Mo–Cp": [72, 109], "Cp–Mo–Cp": [142]}, "zero_point_energy_eV": 4.694, "atoms_Å": "Mo 0.000 0.000 0.000; C -0.842 -2.001 -0.612; C -0.580 -2.082 0.794; C -1.420 -1.147 1.436; C -2.193 -0.482 0.428; C -1.855 -1.013 -0.845; H -0.352 -2.652 -1.335; H 0.152 -2.757 1.235; H -1.428 -0.908 2.498; H -2.887 0.337 0.611; H -2.312 -0.756 -1.798; C 1.567 -0.736 -1.446; C 2.212 -0.613 -0.173; C 2.190 0.752 0.184; C 1.523 1.471 -0.861; C 1.146 0.562 -1.885; H 1.488 -1.688 -1.970; H 2.623 -1.456 0.382; H 2.541 1.181 1.122; H 1.297 2.536 -0.843; H 0.677 0.811 -2.835; Br 1.929 -4.257 -0.883; Br -0.629 2.099 1.372"}}], "notes_on_the_results": {"doubts": ["The methods disagree on the spin of MoCp2Br⁺: the triplet is lower in PBE0-D3(BJ) and r²SCAN-D4, by up to 0.04 eV. The relaxed MoCp2Br⁺ is taken as the singlet in every method.", "In B2GP-PLYP-D3(BJ), MoCp2Br2⁻ at the neutral's structure slid away from the electronic state that it started in."]}, "run_times": ["search over shapes, conformers and spins, with the learned potential OrbMol-v2, 3 runs (13 to 23 atoms): 59 to 303 s each on 4 vCPUs (AMD EPYC).", "ωB97X-D3(BJ) relaxations of a neutral species, with its vibrations, and its single points in four functionals and with spin–orbit coupling, and its ions at that structure, its Hartree–Fock orbitals and its dipole in small fields, in PySCF, 2 runs (22 to 23 atoms): 3,583 to 6,641 s each on 16 vCPUs (AMD EPYC, Intel Xeon).", "search over the ions' shapes, conformers and spins, with the learned potential OrbMol-v2, 4 runs (10 to 23 atoms): 28 to 408 s each on 4 vCPUs (AMD EPYC).", "ωB97X-D3(BJ) relaxations of a cation, with its vibrations, and its single points in four functionals and with spin–orbit coupling, in PySCF, 2 runs (22 to 23 atoms): 3,987 to 5,183 s each on 16 vCPUs (AMD EPYC).", "ωB97X-D3(BJ) relaxations of an anion, with its vibrations, and its single points in four functionals and with spin–orbit coupling, in PySCF, 2 runs (22 to 23 atoms): 5,033 to 8,750 s each on 16 vCPUs (AMD EPYC).", "ωB97X-D3(BJ) relaxations of a neutral species, with its vibrations, and its single points in four functionals and with spin–orbit coupling, and its ions at that structure, its Hartree–Fock orbitals and its dipole in small fields, in PySCF (13 atoms): 2,301 s on 8 vCPUs (AMD EPYC).", "ωB97X-D3(BJ) relaxations of a cation, with its vibrations, and its single points in four functionals and with spin–orbit coupling, in PySCF (13 atoms): 4,266 s on 8 vCPUs (AMD EPYC).", "ωB97X-D3(BJ) relaxations of an anion, with its vibrations, and its single points in four functionals and with spin–orbit coupling, in PySCF (13 atoms): 4,606 s on 8 vCPUs (AMD EPYC).", "ωB97X-D3(BJ) relaxations of a neutral species, with its vibrations, and its single points in four functionals and with spin–orbit coupling, and its ions at that structure, its Hartree–Fock orbitals and its dipole in small fields, in PySCF, 2 runs (1 to 10 atoms): 18 to 519 s each on 4 vCPUs (AMD EPYC).", "ωB97X-D3(BJ) relaxations of a cation, with its vibrations, and its single points in four functionals and with spin–orbit coupling, in PySCF, 2 runs (1 to 10 atoms): 17 to 537 s each on 4 vCPUs (AMD EPYC).", "ωB97X-D3(BJ) relaxations of an anion, with its vibrations, and its single points in four functionals and with spin–orbit coupling, in PySCF, 2 runs (1 to 10 atoms): 22 to 441 s each on 4 vCPUs (AMD EPYC)."]}